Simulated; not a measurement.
{"formula": "MgZr4SnC2", "space_group": "P-6m2", "property": "Bader charges", "method": {"name": "r²SCAN, with Bader's analysis of the density", "program": "our DFT code", "known_error": "In our tests on over 100 crystals, our DFT code's and VASP's mean charges of an element differed by 0.01 e in the median, and by about 0.3 e at most, in perchlorates, where our DFT code's match a calculation with all the electrons."}, "notes": ["Sites are numbered by element in the order of the structure's list, and are given only where an element's atoms differ by 0.05 e or more.", "A Bader charge is not an oxidation state: in a salt it's usually smaller, and in an alloy it also counts how the atoms share the space.", "Our own script averages the atoms' charges, and gives any maximum of the density on a bond between two like atoms of a non-metal or metalloid to those atoms.", "Electrons between the atoms, as in an electride, count as an atom's unless the density has a maximum there.", "The values leave out spin–orbit coupling."], "caution": "Some of these results are doubtful; see the notes after them.", "structure": {"cell": {"a": 3.358, "c": 15.267}, "sites": [["Mg", "1a", 0, 0, 0], ["Zr", "2g", 0, 0, 0.3405], ["Zr", "2h", "1/3", "2/3", 0.1777], ["Sn", "1d", "1/3", "2/3", 0.5], ["C", "2i", "2/3", "1/3", 0.2585]], "relaxed_in": "r²SCAN", "starting_structure": "a calculated one from the Open Quantum Materials Database"}, "values": {"mean_charges_e": {"Mg": null, "Zr": 1.38, "Sn": -0.98, "C": null}, "charges_of_unlike_sites_e": {"Zr1": 1.59, "Zr2": 1.16}, "mean_basin_volumes_Å3": {"Mg": 15.3, "Zr": 16.8, "Sn": 28.8, "C": 15.0}, "electrons_outside_the_atoms_per_formula_unit": null}, "ground_state": {"method": "r²SCAN", "program": "our DFT code", "energy_above_hull_meV_per_atom": 45, "magnetic_order": "none"}, "notes_on_the_results": {"notes": ["The density has maxima away from the nuclei, whose 0.83 electrons per formula unit belong to no atom.", "Some are so faint that a small change of the density could remove them. Mg has +0.78 e with them and about +0.66 without and C has −2.24 e with them and about −2.42 without, so these charges are not settled.", "The basins leave out 5% of the cell, where the density is under 0.001 electrons per bohr³ or belongs to no atom."]}, "run_times": {"this_property": ["Our DFT code, r²SCAN single point with Bader charges (8 atoms, 900 k-points): 51 s on 4 vCPUs (AMD EPYC)."]}}